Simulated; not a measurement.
{"reaction": "MoEtCl5 → MoCl5 + Et", "what": "Loss of Et from pentachloro(ethyl)molybdenum as a radical, in the gas", "ligands": {"Et": "ethyl"}, "about": "Each species is calculated as one uncharged molecule in vacuum, in its lowest form found, whatever its form in a real solid, liquid or vapour. Molecules are chosen to fill series, and some have never been made.", "series": ["Loss of X from MoCl5X as a radical, in the gas", "Loss of Et from MoEtZ5 as a radical, in the gas"], "method": {"program": "The DFT code, in Gaussian basis sets, with all electrons and scalar relativity (X2C).", "structures": "Shapes, conformers and spins were searched with the learned potential OrbMol-v2. The lowest few of each spin were then relaxed in PBE0-D3(BJ), which also gave the harmonic vibrations. That used x2c-TZVPPall on C and H, and the energies' basis on other atoms.", "energies": "Single points on those structures, each with a search for lower electronic states, in x2c-TZVPPall (quadruple zeta from K on) with added diffuse functions, and with no counterpoise correction. Open shells are unrestricted, and so is a singlet where that lowers it. Each species has the spin that is lowest in ωB97M-V, which is the main method. ωB97M(2) is a double hybrid. Its second-order term can fail badly for a partly filled d shell, above all in the first row.", "CCSD(T)": "On restricted Hartree–Fock orbitals, in x2c-TZVPPall, plus MP2's change on going to x2c-QZVPPall with added diffuse functions. Hf to Hg instead have cc-pwCVTZ-PP and cc-pwCVQZ-PP, with core potentials. The valence is correlated, with any shells just under it, and the rest is frozen. It isn't extrapolated to a complete basis.", "thermal_terms": "An ideal gas at 1 bar, of rigid rotors with PBE0-D3(BJ)'s unscaled harmonic vibrations. The entropy of modes under about 100 cm⁻¹ is damped by Grimme's formula. Only one conformer counts, so entropies and free energies of floppy molecules are rough. All the methods share these terms, and the spin–orbit shift.", "charges_and_bond_orders": "Intrinsic charges and spin populations come from the DFT code's own form of intrinsic atomic orbitals, and bond orders are Wiberg–Mayer indices in similar orbitals.", "spin_orbit_coupling": "Its shift is that of self-consistent two-component PBE0, in a triple-zeta basis with spin–orbit core potentials on heavy atoms. A light degenerate radical has its first-order lowering instead, and a free F, Cl or Br atom has its hydride's shift plus that lowering (an atom's from the DFT code's built-in PBE atom)."}, "check_against_measurements": "On 30 measured transition metals' bond enthalpies (nearly all to F, Cl or methyl, and none of them to Zr or Hf), ωB97M-V is off by a mean of 18 kJ/mol (4.8%), and passes the marks that were set beforehand. Its changes between like molecules are 23% off, and 47 of the 49 clear ones have the right sign. The other methods' mean errors are PBE0-D3(BJ) 3.7%, r²SCAN-D4 6.2%, ωB97M(2) 5.3%, CCSD(T) 3.8% on 25. CCSD(T)'s leaves out 1 case with a free Cu atom or opposed spins, withheld by a rule made after this check showed that such values can be far off.", "check_of_the_search": "Of 139 random reactions that were searched again, with 2.5 times the effort and other random starts, 0 of 263 species and 2 of 32 saddles came out over 4 kJ/mol lower. The largest fall in a barrier was 41 kJ/mol (13%). The reaction enthalpies moved by a mean of 0.1 kJ/mol (0.04%). That leaves out 1 whose repeat hadn't ended.", "doubts": ["Some of these results are doubtful; see the notes after them."], "products_less_reactants": {"enthalpy_at_298_K_kJ_per_mol": {"ωB97M-V": 38.9, "PBE0-D3(BJ)": 43.0, "r²SCAN-D4": 47.2, "ωB97M(2)": 67.2, "CCSD(T)": 67.9}, "agreement": "The 5 values agree on its sign. They span 29 kJ/mol, or 75% of ωB97M-V's.", "its_parts_kJ_per_mol": {"ωB97M-V electronic energy": 52.7, "spin–orbit shift": -1.5, "PBE0-D3(BJ) zero-point energy": -16.3, "heating to 298 K": 4.0}, "PBE0-D3(BJ)_entropy_at_298_K_J_per_mol_K": 189, "ωB97M-V_Gibbs_energy_at_1_bar_kJ_per_mol": {"298 K": -17, "500 K": -56, "700 K": -94}, "D3(BJ)_dispersion's_part_of_PBE0's_value_kJ_per_mol": 22.4}, "the_broken_bond_in_PBE0-D3(BJ)": {"ligand": "Et", "distances_Å": {"Mo–C": 2.195}, "bond_order": 0.79, "relaxed_force_constant_N_per_m": 122, "ligand's_intrinsic_charge_e": 0.03, "ligand's_Bader_charge_e": 0.02, "electronic_energy_to_part_the_unrelaxed_fragments_kJ_per_mol": 149, "their_relaxation_afterwards_kJ_per_mol": {"the rest": -72, "the ligand": -19}}, "ceilings_on_the_rate": {"method": "A rough ceiling, as no path was searched: the equilibrium constant, times the rate at which the two products would rejoin if every collision of hard spheres 5 Å across did so, and at most kT/h. A barrier to rejoining, a change of spin or the need to line up makes the real rate lower, perhaps by powers of ten. It's the forward rate alone, in the high-pressure limit, so a small molecule at a reactor's pressure can be far slower, and a surface far faster. The rates aren't checked against measurements, and an error of 10 kJ/mol changes one 8-fold at 300 °C. The methods share their entropies, whose error can be tenfold too, and isn't in the spread.", "200 °C": {"log10_of_the_rate_per_s": {"ωB97M-V": 13.0, "PBE0-D3(BJ)": 13.0, "r²SCAN-D4": 13.0, "ωB97M(2)": 12.4, "CCSD(T)": 12.3}, "spread_across_methods_in_powers_of_ten": 0.7, "at the cap that kT/h sets": ["ωB97M-V", "PBE0-D3(BJ)", "r²SCAN-D4"]}, "300 °C": "In every method it's at the cap that kT/h sets, 10^13.1 per s, so the energies don't limit it.", "400 °C": "In every method it's at the cap that kT/h sets, 10^13.1 per s, so the energies don't limit it."}, "species": [{"species": "MoEtCl5", "name": "pentachloro(ethyl)molybdenum", "formula": "C2H5Cl5Mo", "spin": "singlet", "starts_relaxed": {"by the learned potential": 24, "by DFT, until clearly higher": 2}, "in_PBE0-D3(BJ)": {"bonds_to_the_centre": [{"ligand": "Et", "count": 1, "distances_Å": {"Mo–C": 2.195}, "bond_order": 0.79, "relaxed_force_constant_N_per_m": 122, "ligand's_intrinsic_charge_e": 0.03}, {"ligand": "Cl", "count": 2, "distances_Å": {"Mo–Cl": 2.259}, "bond_order": 0.96, "relaxed_force_constant_N_per_m": 214, "ligand's_intrinsic_charge_e": -0.22}, {"ligand": "Cl", "count": 1, "distances_Å": {"Mo–Cl": 2.388}, "bond_order": 0.74, "relaxed_force_constant_N_per_m": 148, "ligand's_intrinsic_charge_e": -0.35}, {"ligand": "Cl", "count": 1, "distances_Å": {"Mo–Cl": 2.292}, "bond_order": 0.83, "relaxed_force_constant_N_per_m": 193, "ligand's_intrinsic_charge_e": -0.31}, {"ligand": "Cl", "count": 1, "distances_Å": {"Mo–Cl": 2.247}, "bond_order": 1.06, "relaxed_force_constant_N_per_m": 226, "ligand's_intrinsic_charge_e": -0.17}], "angles_degrees": {"C–Mo–Cl": [72, 81, 118, 150], "Cl–Mo–Cl": [78, 88, 92, 93, 94, 100, 101, 158, 170]}, "centre's_charge_e": {"intrinsic": 1.24, "Bader": 2.12}, "dipole_moment_D": 3.18, "highest_filled_level_eV": -7.84, "orbital_gap_eV": 2.83, "zero_point_energy_kJ_per_mol": 189.7, "entropy_at_298_K_J_per_mol_K": 467, "strongest_harmonic_infrared_bands_[cm⁻¹,km/mol]": [[343, 79], [402, 182], [414, 86], [903, 91], [1156, 72]], "atoms_Å": "Mo 0.000 0.000 0.000; C -0.407 -0.247 -2.809; C -1.238 0.456 -1.754; H 0.628 0.092 -2.861; H -0.864 0.020 -3.771; H -0.427 -1.332 -2.727; H -2.227 0.035 -1.628; H -1.289 1.529 -1.885; Cl -1.169 -1.929 -0.121; Cl -1.874 1.284 0.736; Cl 1.116 1.821 -0.738; Cl 1.912 -1.218 -0.332; Cl 0.359 0.123 2.215"}}, {"species": "MoCl5", "name": "molybdenum pentachloride", "formula": "Cl5Mo", "spin": "doublet", "⟨S²⟩_in_ωB97M-V": 0.757, "starts_relaxed": {"by the learned potential": 16, "by DFT, until clearly higher": 6}, "in_PBE0-D3(BJ)": {"bonds_to_the_centre": [{"ligand": "Cl", "count": 2, "distances_Å": {"Mo–Cl": 2.229}, "bond_order": 1.02, "relaxed_force_constant_N_per_m": 234, "ligand's_intrinsic_charge_e": -0.21}, {"ligand": "Cl", "count": 2, "distances_Å": {"Mo–Cl": 2.291}, "bond_order": 0.89, "relaxed_force_constant_N_per_m": 210, "ligand's_intrinsic_charge_e": -0.31}, {"ligand": "Cl", "count": 1, "distances_Å": {"Mo–Cl": 2.205}, "bond_order": 1.07, "relaxed_force_constant_N_per_m": 226, "ligand's_intrinsic_charge_e": -0.17}], "angles_degrees": {"Cl–Mo–Cl": [89, 93, 119, 121, 174]}, "centre's_charge_e": {"intrinsic": 1.2, "Bader": 2.09}, "centre's_intrinsic_spin_population": 0.89, "dipole_moment_D": 0.82, "highest_filled_level_eV": -7.73, "orbital_gap_eV": 2.44, "zero_point_energy_kJ_per_mol": 17.7, "entropy_at_298_K_J_per_mol_K": 401, "strongest_harmonic_infrared_bands_[cm⁻¹,km/mol]": [[151, 13], [180, 4], [396, 198], [429, 148], [452, 115]], "atoms_Å": "Mo 0.000 0.000 0.000; Cl -1.721 0.029 -1.417; Cl -1.262 -1.284 1.418; Cl 0.102 1.559 1.590; Cl 1.571 -1.539 -0.168; Cl 1.106 1.438 -1.401"}}, {"species": "Et", "name": "ethyl radical", "formula": "C2H5", "smiles": "[CH2]C", "spin": "doublet", "⟨S²⟩_in_ωB97M-V": 0.753}], "notes_on_the_results": {"doubts": ["ωB97M-V's reaction energy is 29 kJ/mol below CCSD(T)'s 82 (both electronic), so the main value is unsure."]}, "run_times": ["search over shapes, conformers and spins, with the learned potential OrbMol-v2, 3 runs (6 to 13 atoms): 14 to 57 s each on 4 vCPUs (AMD EPYC, Intel Xeon).", "PBE0-D3(BJ) relaxations and vibrations, in the DFT code (13 atoms): 269 s on 8 vCPUs (AMD EPYC).", "single points in four functionals, with PBE0's charges and bond orders, in the DFT code (13 atoms): 306 s on 8 vCPUs (AMD EPYC).", "PBE0-D3(BJ) relaxations and vibrations, in the DFT code, 2 runs (6 to 7 atoms): 20 to 1,957 s each on 4 vCPUs (AMD EPYC).", "single points in four functionals, with PBE0's charges and bond orders, in the DFT code, 2 runs (6 to 7 atoms): 19 to 144 s each on 4 vCPUs (AMD EPYC).", "PBE0 single points without and with spin–orbit coupling, in the DFT code (13 atoms): 32 s on 8 vCPUs (AMD EPYC).", "CCSD(T) in a triple-zeta basis, and MP2 in a quadruple-zeta one, in the DFT code, 2 runs (6 to 13 atoms): 457 to 484 s each on 16 vCPUs (AMD EPYC).", "PBE0 single points without and with spin–orbit coupling, in the DFT code, 2 runs (6 to 7 atoms): 6 to 94 s each on 4 vCPUs (AMD EPYC).", "CCSD(T) in a triple-zeta basis, and MP2 in a quadruple-zeta one, in the DFT code (7 atoms): 9 s on 4 vCPUs (AMD EPYC).", "PBE0-D3(BJ) single points of the two unrelaxed fragments, in the DFT code (6 atoms): 18 s on 4 vCPUs (AMD EPYC)."]}